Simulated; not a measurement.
{"formula": "K2Ga2Sn", "space_group": "I4/mmm", "property": "Bader charges", "method": {"name": "r²SCAN, with Bader's analysis of the density", "program": "our DFT code", "known_error": "In our tests on over 100 crystals, our DFT code's and VASP's mean charges of an element differed by 0.01 e in the median, and by about 0.3 e at most, in perchlorates, where our DFT code's match a calculation with all the electrons."}, "notes": ["Sites are numbered by element in the order of the structure's list, and are given only where an element's atoms differ by 0.05 e or more.", "A Bader charge is not an oxidation state: in a salt it's usually smaller, and in an alloy it also counts how the atoms share the space.", "Our own script averages the atoms' charges, and gives any maximum of the density on a bond between two like atoms of a non-metal or metalloid to those atoms.", "Electrons between the atoms, as in an electride, count as an atom's unless the density has a maximum there.", "The values leave out spin–orbit coupling."], "structure": {"cell": {"a": 6.059, "c": 17.219}, "sites": [["K", "4d", 0, 0.5, 0.25], ["K", "4e", 0, 0, 0.4008], ["Ga", "8i", 0.2965, 0, 0], ["Sn", "4e", 0, 0, 0.1339]], "relaxed_in": "r²SCAN", "starting_structure": "a calculated one, made by putting other elements into a structure from the Materials Project or the Crystallography Open Database and relaxing it with the learned potential PET-OMat"}, "values": {"mean_charges_e": {"K": 0.71, "Ga": -0.27, "Sn": -0.87}, "charges_of_unlike_sites_e": {"K1": 0.66, "K2": 0.75}, "mean_basin_volumes_Å3": {"K": 26.1, "Ga": 25.8, "Sn": 54.3}}, "ground_state": {"method": "r²SCAN", "program": "our DFT code", "energy_above_hull_meV_per_atom": 90, "magnetic_order": "none"}, "run_times": {"this_property": ["Our DFT code, r²SCAN single point with Bader charges (10 atoms, 256 k-points): 34 s on 4 vCPUs (Intel Xeon)."]}}